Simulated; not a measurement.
{"formula": "BaZr(BO3)2", "space_group": "R-3", "property": "electric field gradients and quadrupole couplings", "method": {"name": "r²SCAN", "program": "dft", "known_error": "In our tests on 74 crystals, 83 quadrupole couplings of various elements lay typically 10% from the measured ones, and within 25% four times in five, though small ones can be far off."}, "notes": ["The gradients are for atoms at rest. Vzz is the tensor's principal value of largest size. A coupling is the size of eQVzz/h, for the isotope's tabulated quadrupole moment Q (Stone, IAEA, INDC(NDS)-0833, 2021).", "The remaining notes are on the crystal's structure and ground state.", "The gap in r²SCAN is typically 20 to 30% too narrow, by our tests."], "caution": "Some of these results are doubtful; see the notes after them.", "values": {"sites": {"Ba": {"Vzz_1e21_V_per_m2": 2.98, "asymmetry": 0.0, "isotope": "137Ba", "quadrupole_coupling_size_MHz": 17.0, "highest_NQR_line_MHz": 8.49}, "Zr": {"Vzz_1e21_V_per_m2": -0.58, "asymmetry": 0.0, "isotope": "91Zr", "quadrupole_coupling_size_MHz": 2.48, "highest_NQR_line_MHz": 0.744}, "B": {"Vzz_1e21_V_per_m2": 2.71, "asymmetry": 0.0, "Vzz_axis": "along c", "isotope": "11B", "quadrupole_coupling_size_MHz": 2.66, "highest_NQR_line_MHz": 1.33}, "O": {"Vzz_1e21_V_per_m2": -5.38, "asymmetry": 0.93, "isotope": "17O", "quadrupole_coupling_size_MHz": 3.33, "highest_NQR_line_MHz": 0.892}}}, "structure": {"cell": {"a": 5.182, "c": 16.957}, "sites": [["Ba", "3a", 0, 0, 0], ["Zr", "3b", 0, 0, 0.5], ["B", "6c", 0, 0, 0.2384], ["O", "18f", 0.0345, 0.4619, 0.9066]], "relaxed_in": "r²SCAN", "starting_structure": "a calculated one from the Alexandria database"}, "ground_state": {"method": "r²SCAN", "program": "dft", "energy_above_hull_meV_per_atom": 0, "magnetic_order": "none"}, "notes_on_the_results": {"notes": ["By Löwdin's projections, B's p orbital along the axis of Vzz holds 0.53 electrons, and the two across it 0.64 each on average. These counts move charge from anions to cations, so they compare only between sites with like neighbours, and to about 0.03 electron. In our tests an imbalance of under 0.2 electron followed the gradient poorly.", "Where the asymmetry is near 1, Vzz's sign and axis say little."]}, "run_times": {"this_property": ["r²SCAN single point with electric field gradients (10 atoms, 320 k-points): 10 s on 4 vCPUs (AMD EPYC).", "r²SCAN single point (10 atoms, 320 k-points): 13 s on 4 vCPUs (AMD EPYC).", "Together these used 92 vCPU-seconds."]}}